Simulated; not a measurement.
{"material": "amorphous Ga₀.₇Al₀.₃O₁.₅ on GaN", "family": "amorphous insulators on GaN and silicon carbide", "design": {"channel": "GaN", "host": "Ga", "guest": "Al", "share": 0.3, "nitrogen": 0}, "what": "one periodic stack of amorphous Ga₀.₇Al₀.₃O₁.₅ and GaN(0001), with two interfaces", "formula": "Al15Ga155H18N120O84", "method": "Quenched from the melt with the learned potential PET-MAD, and partly relaxed in r²SCAN with the channel's inner planes held. The barriers use this stack's line-up, HSE06 edges for the channel, and dielectric-dependent PBE0 edges for the vibrating glass. The channel is two mirrored halves, whose backs are capped with hydrogen and face each other across a gap.", "check_against_measurements": {"summary": "Barriers for holes were compared with 18 photoemission values from three groups, mostly of simple oxides on GaN. A change of insulator within one group's values was 0.63 eV off, against 1.03 eV for predicting no change, but among the metal oxides alone it was hardly better than predicting no change. Barriers for electrons failed the same check (1.6 eV off, no better than no change), and oxynitrides, the interface's own dipole and the other properties are unchecked.", "properties": {"barrier for holes": {"bar": "missed, with an error in a change of 0.63 eV, where 0.5 was allowed and predicting no change gives 1.03", "least_change_taken_as_resolved": "0.65 eV"}}, "failed": {"barrier for electrons": "an error in a change of 1.63 eV, against a bar of 0.50 and 1.60 for predicting no change"}}, "known_limit": "Against 12 measured cases on GaN and SiC, ten of this method's conduction edges were within about 0.8 eV, as often high as low. MgO's was about 3 eV too low, and that of an oxide of Al and Ti 1.5 eV too high. So a change in the barrier for electrons between insulators was no better than predicting none.", "caveats": ["By our own rule, a cell is partly crystallised if its cations' strongest Bragg peak is over half a perfect crystal's. Glassy ones have 0.15 to 0.4 of it, and some lie between.", "The hybrid's gaps of these glasses can miss those of real films by about 2 eV either way. Silica's is 9.9 eV against a measured 8.9 (Afanas'ev and Stesmans, 2000), and MgO's barriers on GaN are 2.3 eV for holes and 0.1 for electrons, against a measured 1.2 and 2.8 (Supardan and colleagues, 2019)."], "against_photoemission": "This very pair wasn't compared. In the check's Ga₂O₃ on GaN, the insulator's conduction edge over the channel's valence edge is 0.38 eV below one group's measured value, and the barrier for holes is within 0.1 eV of one group's measured value. This design may miss by another amount.", "quench_ps": 13.8, "partly_crystallised": false, "strongest_bragg_peak_of_the_cations": 0.217, "barriers_ev": {"electrons": 0.991, "holes": 1.234}, "r2scan_gap_at_one_k_point_ev": 1.882, "largest_force_left_ev_angstrom": 0.134, "structure_from_learned_potential": {"lattice_angstrom": [[9.567, 5.524, 0.0], [-9.567, 5.524, 0.0], [0.0, 0.0, 45.916]], "sites_fractional": [["Ga", 0.9981, 0.4995, 0.6103], ["Ga", 0.1636, 0.8299, 0.6111], ["Ga", 0.0046, 0.0015, 0.6099], ["Ga", 0.1615, 0.3288, 0.6098], ["Ga", 0.3349, 0.6736, 0.6083], ["Ga", 0.3335, 0.1695, 0.6115], ["Ga", 0.4919, 0.5035, 0.6109], ["Ga", 0.6649, 0.8371, 0.6132], ["Ga", 0.5008, 0.0026, 0.6096], ["Ga", 0.6642, 0.3361, 0.6089], ["Ga", 0.8339, 0.6646, 0.61], ["Ga", 0.833, 0.1707, 0.6113], ["N", 0.1643, 0.6656, 0.5962], ["N", 0.3307, 0.001, 0.5981], ["N", 0.169, 0.1684, 0.5961], ["N", 0.3265, 0.4999, 0.5969], ["N", 0.5032, 0.8378, 0.5957], ["N", 0.497, 0.3381, 0.5971], ["N", 0.6647, 0.668, 0.5988], ["N", 0.8349, 0.0023, 0.5988], ["N", 0.6666, 0.1701, 0.5963], ["N", 0.8326, 0.4988, 0.596], ["N", 0.9983, 0.8324, 0.5963], ["N", 0.999, 0.3339, 0.5964], ["Ga", 0.166, 0.6665, 0.5541], ["Ga", 0.3327, 0.0001, 0.5549], ["Ga", 0.1673, 0.1669, 0.5541], ["Ga", 0.3323, 0.4996, 0.5542], ["Ga", 0.5012, 0.8343, 0.5539], ["Ga", 0.4992, 0.3338, 0.5545], ["Ga", 0.6665, 0.6672, 0.5552], ["Ga", 0.8333, 0.0001, 0.5553], ["Ga", 0.6671, 0.1671, 0.5542], ["Ga", 0.8336, 0.4999, 0.5539], ["Ga", 0.0001, 0.8332, 0.5543], ["Ga", 0.9998, 0.3334, 0.5543], ["N", 0.0, 0.5, 0.5406], ["N", 0.1667, 0.8333, 0.5406], ["N", 0.0, 0.0, 0.5406], ["N", 0.1667, 0.3333, 0.5406], ["N", 0.3333, 0.6667, 0.5406], ["N", 0.3333, 0.1667, 0.5406], ["N", 0.5, 0.5, 0.5406], ["N", 0.6667, 0.8333, 0.5406], ["N", 0.5, 0.0, 0.5406], ["N", 0.6667, 0.3333, 0.5406], ["N", 0.8333, 0.6667, 0.5406], ["N", 0.8333, 0.1667, 0.5406], ["Ga", 0.0, 0.5, 0.4979], ["Ga", 0.1667, 0.8333, 0.4979], ["Ga", 0.0, 0.0, 0.4979], ["Ga", 0.1667, 0.3333, 0.4979], ["Ga", 0.3333, 0.6667, 0.4979], ["Ga", 0.3333, 0.1667, 0.4979], ["Ga", 0.5, 0.5, 0.4979], ["Ga", 0.6667, 0.8333, 0.4979], ["Ga", 0.5, 0.0, 0.4979], ["Ga", 0.6667, 0.3333, 0.4979], ["Ga", 0.8333, 0.6667, 0.4979], ["Ga", 0.8333, 0.1667, 0.4979], ["N", 0.1667, 0.6667, 0.484], ["N", 0.3333, 1.0, 0.484], ["N", 0.1667, 0.1667, 0.484], ["N", 0.3333, 0.5, 0.484], ["N", 0.5, 0.8333, 0.484], ["N", 0.5, 0.3333, 0.484], ["N", 0.6667, 0.6667, 0.484], ["N", 0.8333, 1.0, 0.484], ["N", 0.6667, 0.1667, 0.484], ["N", 0.8333, 0.5, 0.484], ["N", 0.0, 0.8333, 0.484], ["N", 1.0, 0.3333, 0.484], ["Ga", 0.1667, 0.6667, 0.4414], ["Ga", 0.3333, 1.0, 0.4414], ["Ga", 0.1667, 0.1667, 0.4414], ["Ga", 0.3333, 0.5, 0.4414], ["Ga", 0.5, 0.8333, 0.4414], ["Ga", 0.5, 0.3333, 0.4414], ["Ga", 0.6667, 0.6667, 0.4414], ["Ga", 0.8333, 1.0, 0.4414], ["Ga", 0.6667, 0.1667, 0.4414], ["Ga", 0.8333, 0.5, 0.4414], ["Ga", 0.0, 0.8333, 0.4414], ["Ga", 1.0, 0.3333, 0.4414], ["N", 0.0, 0.5, 0.4274], ["N", 0.1667, 0.8333, 0.4274], ["N", 0.0, 0.0, 0.4274], ["N", 0.1667, 0.3333, 0.4274], ["N", 0.3333, 0.6667, 0.4274], ["N", 0.3333, 0.1667, 0.4274], ["N", 0.5, 0.5, 0.4274], ["N", 0.6667, 0.8333, 0.4274], ["N", 0.5, 0.0, 0.4274], ["N", 0.6667, 0.3333, 0.4274], ["N", 0.8333, 0.6667, 0.4274], ["N", 0.8333, 0.1667, 0.4274], ["Ga", 0.0, 0.5, 0.3848], ["Ga", 0.1667, 0.8333, 0.3848], ["Ga", 0.0, 0.0, 0.3848], ["Ga", 0.1667, 0.3333, 0.3848], ["Ga", 0.3333, 0.6667, 0.3848], ["Ga", 0.3333, 0.1667, 0.3848], ["Ga", 0.5, 0.5, 0.3848], ["Ga", 0.6667, 0.8333, 0.3848], ["Ga", 0.5, 0.0, 0.3848], ["Ga", 0.6667, 0.3333, 0.3848], ["Ga", 0.8333, 0.6667, 0.3848], ["Ga", 0.8333, 0.1667, 0.3848], ["N", 0.1667, 0.6667, 0.3709], ["N", 0.3333, 1.0, 0.3709], ["N", 0.1667, 0.1667, 0.3709], ["N", 0.3333, 0.5, 0.3709], ["N", 0.5, 0.8333, 0.3709], ["N", 0.5, 0.3333, 0.3709], ["N", 0.6667, 0.6667, 0.3709], ["N", 0.8333, 1.0, 0.3709], ["N", 0.6667, 0.1667, 0.3709], ["N", 0.8333, 0.5, 0.3709], ["N", 0.0, 0.8333, 0.3709], ["N", 1.0, 0.3333, 0.3709], ["H", 0.3333, 1.0, 0.3487], ["H", 0.1667, 0.1667, 0.3487], ["H", 0.3333, 0.5, 0.3487], ["H", 0.5, 0.8333, 0.3487], ["H", 0.6667, 0.6667, 0.3487], ["H", 0.6667, 0.1667, 0.3487], ["H", 0.8333, 0.5, 0.3487], ["H", 0.0, 0.8333, 0.3487], ["H", 1.0, 0.3333, 0.3487], ["Ga", 0.0047, 0.5029, 0.0003], ["Ga", 0.172, 0.8311, 0.9993], ["Ga", 0.0078, 0.9958, 0.0012], ["Ga", 0.1661, 0.3282, 0.0018], ["Ga", 0.3331, 0.665, 0.998], ["Ga", 0.3407, 0.1664, 1.0], ["Ga", 0.5029, 0.5031, 0.9998], ["Ga", 0.6723, 0.8381, 1.0], ["Ga", 0.5053, 0.0002, 0.9979], ["Ga", 0.6694, 0.3287, 0.0004], ["Ga", 0.8333, 0.6631, 0.0023], ["Ga", 0.8375, 0.1656, 0.0006], ["N", 0.1713, 0.6667, 0.0141], ["N", 0.338, 0.9976, 0.0138], ["N", 0.173, 0.1653, 0.0148], ["N", 0.3337, 0.4992, 0.0133], ["N", 0.5004, 0.8303, 0.0124], ["N", 0.505, 0.3369, 0.0132], ["N", 0.6679, 0.669, 0.0143], ["N", 0.8408, 0.999, 0.0146], ["N", 0.6703, 0.1641, 0.0146], ["N", 0.8351, 0.4964, 0.0145], ["N", 0.0037, 0.8279, 0.0141], ["N", 0.0024, 0.3353, 0.014], ["Ga", 0.1677, 0.667, 0.0564], ["Ga", 0.3343, 0.9995, 0.0561], ["Ga", 0.1679, 0.1665, 0.0569], ["Ga", 0.3336, 0.5007, 0.0562], ["Ga", 0.4996, 0.8331, 0.0556], ["Ga", 0.5006, 0.3339, 0.0562], ["Ga", 0.6664, 0.6672, 0.0567], ["Ga", 0.8342, 0.9997, 0.0567], ["Ga", 0.6668, 0.1659, 0.0565], ["Ga", 0.8335, 0.4989, 0.0568], ["Ga", 0.0011, 0.8328, 0.0567], ["Ga", 0.9999, 0.3337, 0.0566], ["N", 0.0, 0.5, 0.0705], ["N", 0.1667, 0.8333, 0.0705], ["N", 0.0, 0.0, 0.0705], ["N", 0.1667, 0.3333, 0.0705], ["N", 0.3333, 0.6667, 0.0705], ["N", 0.3333, 0.1667, 0.0705], ["N", 0.5, 0.5, 0.0705], ["N", 0.6667, 0.8333, 0.0705], ["N", 0.5, 0.0, 0.0705], ["N", 0.6667, 0.3333, 0.0705], ["N", 0.8333, 0.6667, 0.0705], ["N", 0.8333, 0.1667, 0.0705], ["Ga", 0.0, 0.5, 0.1131], ["Ga", 0.1667, 0.8333, 0.1131], ["Ga", 0.0, 0.0, 0.1131], ["Ga", 0.1667, 0.3333, 0.1131], ["Ga", 0.3333, 0.6667, 0.1131], ["Ga", 0.3333, 0.1667, 0.1131], ["Ga", 0.5, 0.5, 0.1131], ["Ga", 0.6667, 0.8333, 0.1131], ["Ga", 0.5, 0.0, 0.1131], ["Ga", 0.6667, 0.3333, 0.1131], ["Ga", 0.8333, 0.6667, 0.1131], ["Ga", 0.8333, 0.1667, 0.1131], ["N", 0.1667, 0.6667, 0.1271], ["N", 0.3333, 1.0, 0.1271], ["N", 0.1667, 0.1667, 0.1271], ["N", 0.3333, 0.5, 0.1271], ["N", 0.5, 0.8333, 0.1271], ["N", 0.5, 0.3333, 0.1271], ["N", 0.6667, 0.6667, 0.1271], ["N", 0.8333, 1.0, 0.1271], ["N", 0.6667, 0.1667, 0.1271], ["N", 0.8333, 0.5, 0.1271], ["N", 0.0, 0.8333, 0.1271], ["N", 1.0, 0.3333, 0.1271], ["Ga", 0.1667, 0.6667, 0.1697], ["Ga", 0.3333, 1.0, 0.1697], ["Ga", 0.1667, 0.1667, 0.1697], ["Ga", 0.3333, 0.5, 0.1697], ["Ga", 0.5, 0.8333, 0.1697], ["Ga", 0.5, 0.3333, 0.1697], ["Ga", 0.6667, 0.6667, 0.1697], ["Ga", 0.8333, 1.0, 0.1697], ["Ga", 0.6667, 0.1667, 0.1697], ["Ga", 0.8333, 0.5, 0.1697], ["Ga", 0.0, 0.8333, 0.1697], ["Ga", 1.0, 0.3333, 0.1697], ["N", 0.0, 0.5, 0.1836], ["N", 0.1667, 0.8333, 0.1836], ["N", 0.0, 0.0, 0.1836], ["N", 0.1667, 0.3333, 0.1836], ["N", 0.3333, 0.6667, 0.1836], ["N", 0.3333, 0.1667, 0.1836], ["N", 0.5, 0.5, 0.1836], ["N", 0.6667, 0.8333, 0.1836], ["N", 0.5, 0.0, 0.1836], ["N", 0.6667, 0.3333, 0.1836], ["N", 0.8333, 0.6667, 0.1836], ["N", 0.8333, 0.1667, 0.1836], ["Ga", 0.0, 0.5, 0.2263], ["Ga", 0.1667, 0.8333, 0.2263], ["Ga", 0.0, 0.0, 0.2263], ["Ga", 0.1667, 0.3333, 0.2263], ["Ga", 0.3333, 0.6667, 0.2263], ["Ga", 0.3333, 0.1667, 0.2263], ["Ga", 0.5, 0.5, 0.2263], ["Ga", 0.6667, 0.8333, 0.2263], ["Ga", 0.5, 0.0, 0.2263], ["Ga", 0.6667, 0.3333, 0.2263], ["Ga", 0.8333, 0.6667, 0.2263], ["Ga", 0.8333, 0.1667, 0.2263], ["N", 0.1667, 0.6667, 0.2402], ["N", 0.3333, 1.0, 0.2402], ["N", 0.1667, 0.1667, 0.2402], ["N", 0.3333, 0.5, 0.2402], ["N", 0.5, 0.8333, 0.2402], ["N", 0.5, 0.3333, 0.2402], ["N", 0.6667, 0.6667, 0.2402], ["N", 0.8333, 1.0, 0.2402], ["N", 0.6667, 0.1667, 0.2402], ["N", 0.8333, 0.5, 0.2402], ["N", 0.0, 0.8333, 0.2402], ["N", 1.0, 0.3333, 0.2402], ["H", 0.3333, 1.0, 0.2624], ["H", 0.1667, 0.1667, 0.2624], ["H", 0.3333, 0.5, 0.2624], ["H", 0.5, 0.8333, 0.2624], ["H", 0.6667, 0.6667, 0.2624], ["H", 0.6667, 0.1667, 0.2624], ["H", 0.8333, 0.5, 0.2624], ["H", 0.0, 0.8333, 0.2624], ["H", 1.0, 0.3333, 0.2624], ["O", 0.9372, 0.4403, 0.7511], ["Al", 0.0012, 0.5913, 0.8863], ["Ga", 0.6766, 0.7343, 0.6827], ["O", 0.9876, 0.6035, 0.699], ["O", 0.6841, 0.3255, 0.96], ["O", 0.6106, 0.2723, 0.804], ["O", 0.959, 0.2563, 0.7042], ["O", 0.9934, 0.4736, 0.8562], ["O", 0.4695, 0.3233, 0.707], ["O", 0.0508, 0.0068, 0.9616], ["O", 0.3464, 0.4778, 0.8003], ["O", 0.3214, 0.2613, 0.8605], ["O", 0.1076, 0.5259, 0.908], ["O", 0.531, 0.5298, 0.8759], ["O", 0.6456, 0.1219, 0.9115], ["O", 0.4892, 0.996, 0.8008], ["Ga", 0.5426, 0.6495, 0.8116], ["O", 0.291, 0.409, 0.9086], ["O", 0.5182, 0.3186, 0.9138], ["Ga", 0.1549, 0.6513, 0.6739], ["Ga", 0.6758, 0.6853, 0.9453], ["O", 0.183, 0.1754, 0.7096], ["O", 0.9395, 0.9622, 0.8563], ["Al", 0.018, 0.5912, 0.8256], ["O", 0.3352, 0.0451, 0.9108], ["Ga", 0.313, 0.4815, 0.9447], ["Ga", 0.2318, 0.8593, 0.7202], ["O", 0.4413, 0.5338, 0.7429], ["O", 0.141, 0.7556, 0.9038], ["O", 0.3159, 0.8063, 0.6921], ["O", 0.1418, 0.7895, 0.6503], ["Al", 0.4062, 0.4294, 0.8484], ["O", 0.8647, 0.6566, 0.6491], ["Al", 0.3219, 0.395, 0.7672], ["O", 0.9176, 0.9946, 0.7432], ["O", 0.7243, 0.678, 0.9082], ["Ga", 0.0335, 0.1882, 0.7316], ["Al", 0.0149, 0.3409, 0.6696], ["O", 0.9139, 0.8292, 0.808], ["O", 0.8819, 0.058, 0.9152], ["Ga", 0.6722, 0.1628, 0.6701], ["O", 0.1169, 0.2777, 0.6498], ["O", 0.8432, 0.5173, 0.9078], ["O", 0.6649, 0.473, 0.7583], ["Ga", 0.8088, 0.6664, 0.7827], ["O", 0.6003, 0.0157, 0.6984], ["Ga", 0.592, 0.5063, 0.7258], ["O", 0.7564, 0.3252, 0.6944], ["Ga", 0.0229, 0.8559, 0.8425], ["O", 0.5521, 0.4871, 0.8213], ["Ga", 0.5354, 0.0231, 0.7353], ["O", 0.6597, 0.766, 0.8424], ["Ga", 0.8241, 0.5015, 0.6741], ["O", 0.6399, 0.8335, 0.6528], ["O", 0.1839, 0.8299, 0.9585], ["O", 0.5231, 0.0113, 0.6491], ["O", 0.3629, 0.1509, 0.9607], ["Ga", 0.1693, 0.4344, 0.8841], ["O", 0.4322, 0.7324, 0.8118], ["Al", 0.4869, 0.8581, 0.6736], ["O", 0.1647, 0.3174, 0.9613], ["O", 0.2028, 0.9618, 0.8501], ["Ga", 0.0192, 0.1446, 0.9442], ["O", 0.8599, 0.1488, 0.9618], ["Ga", 0.2559, 0.5723, 0.8174], ["Al", 0.1578, 0.6657, 0.9377], ["O", 0.0676, 0.9994, 0.6476], ["O", 0.7657, 0.0011, 0.8007], ["O", 0.6869, 0.8474, 0.9592], ["Ga", 0.815, 0.9085, 0.8253], ["Ga", 0.3353, 0.2516, 0.8993], ["O", 0.696, 0.7195, 0.7251], ["Ga", 0.8278, 0.4931, 0.9466], ["O", 0.1347, 0.3151, 0.7613], ["O", 0.2044, 0.7211, 0.8258], ["O", 0.6016, 0.9002, 0.7492], ["O", 0.4472, 0.4913, 0.6521], ["Al", 0.363, 0.5728, 0.6718], ["O", 0.0933, 0.8915, 0.7057], ["Al", 0.004, 0.6135, 0.7389], ["Ga", 0.5291, 0.169, 0.9357], ["Ga", 0.1726, 0.162, 0.6686], ["O", 0.6336, 0.2053, 0.7475], ["O", 0.6078, 0.8641, 0.8989], ["O", 0.6665, 0.5434, 0.6866], ["Ga", 0.913, 0.8419, 0.7247], ["O", 0.3536, 0.6971, 0.648], ["Ga", 0.7054, 0.0166, 0.9368], ["Al", 0.9794, 0.3465, 0.7793], ["O", 0.37, 0.039, 0.7297], ["Al", 0.3826, 0.8581, 0.824], ["O", 0.9923, 0.4822, 0.6511], ["O", 0.4948, 0.5412, 0.9596], ["Al", 0.5667, 0.2967, 0.7694], ["O", 0.1871, 0.4966, 0.6825], ["O", 0.2891, 0.6328, 0.9568], ["O", 0.8383, 0.2044, 0.6509], ["Ga", 0.207, 0.0018, 0.9423], ["O", 0.8569, 0.2692, 0.8096], ["O", 0.0822, 0.4946, 0.8009], ["Ga", 0.0026, 0.0934, 0.8848], ["O", 0.8539, 0.5538, 0.8057], ["O", 0.4195, 0.9133, 0.8619], ["O", 0.4922, 0.7037, 0.6949], ["Al", 0.3373, 0.1826, 0.7265], ["Al", 0.5637, 0.7199, 0.7464], ["O", 0.9717, 0.6799, 0.8552], ["O", 0.1765, 0.726, 0.747], ["Ga", 0.6258, 0.7233, 0.8819], ["Ga", 0.5914, 0.0041, 0.8802], ["O", 0.383, 0.2665, 0.7613], ["Ga", 0.5102, 0.3698, 0.6681], ["O", 0.7014, 0.3885, 0.8621], ["O", 0.7143, 0.1167, 0.8514], ["O", 0.8669, 0.8501, 0.6857], ["Ga", 0.6628, 0.1278, 0.8119], ["O", 0.2899, 0.5061, 0.8525], ["O", 0.9157, 0.7081, 0.7491], ["O", 0.3462, 0.2074, 0.6523], ["O", 0.5446, 0.0215, 0.9589], ["O", 0.0041, 0.545, 0.9606], ["Ga", 0.6857, 0.4324, 0.8262], ["Ga", 0.0091, 0.8277, 0.6681], ["Ga", 0.2657, 0.9116, 0.8813], ["Ga", 0.8213, 0.2884, 0.7284], ["O", 0.7934, 0.6306, 0.9629], ["O", 0.0238, 0.2593, 0.8697], ["O", 0.6611, 0.7172, 0.7795], ["O", 0.6506, 0.3433, 0.6494], ["Ga", 0.658, 0.4715, 0.8919], ["Al", 0.7803, 0.0014, 0.7635], ["O", 0.1458, 0.1253, 0.9117], ["Ga", 0.8868, 0.2836, 0.8504], ["O", 0.8635, 0.1839, 0.7558]]}, "structure_after_r2scan": {"lattice_angstrom": [[9.567, 5.524, 0.0], [-9.567, 5.524, 0.0], [0.0, 0.0, 45.916]], "sites_fractional": [["Ga", 0.9971, 0.4975, 0.6103], ["Ga", 0.1628, 0.8282, 0.6114], ["Ga", 0.0038, 0.0001, 0.6101], ["Ga", 0.1612, 0.3274, 0.61], ["Ga", 0.334, 0.672, 0.6083], ["Ga", 0.3331, 0.168, 0.6119], ["Ga", 0.491, 0.501, 0.611], ["Ga", 0.6637, 0.8347, 0.6135], ["Ga", 0.5009, 0.0013, 0.6104], ["Ga", 0.6638, 0.3365, 0.6092], ["Ga", 0.8332, 0.6635, 0.6102], ["Ga", 0.8323, 0.1686, 0.6114], ["N", 0.1634, 0.6642, 0.5963], ["N", 0.3309, 0.9995, 0.5985], ["N", 0.1687, 0.1669, 0.5962], ["N", 0.326, 0.4986, 0.5968], ["N", 0.5027, 0.8369, 0.5959], ["N", 0.4956, 0.336, 0.5969], ["N", 0.6636, 0.6661, 0.5988], ["N", 0.8339, 0.0002, 0.5988], ["N", 0.6661, 0.1696, 0.5968], ["N", 0.8327, 0.4984, 0.5959], ["N", 0.9983, 0.8316, 0.5964], ["N", 0.9984, 0.3321, 0.5964], ["Ga", 0.1658, 0.6663, 0.5542], ["Ga", 0.3328, 1.0, 0.5552], ["Ga", 0.1674, 0.1668, 0.5542], ["Ga", 0.3321, 0.4994, 0.5543], ["Ga", 0.5013, 0.8344, 0.5541], ["Ga", 0.499, 0.3336, 0.5545], ["Ga", 0.6663, 0.667, 0.5553], ["Ga", 0.8331, 0.9998, 0.5554], ["Ga", 0.6669, 0.167, 0.5545], ["Ga", 0.8336, 0.5, 0.554], ["Ga", 0.0, 0.8331, 0.5544], ["Ga", 0.9998, 0.3333, 0.5543], ["N", 0.0, 0.5, 0.5406], ["N", 0.1667, 0.8333, 0.5406], ["N", 0.0, 0.0, 0.5406], ["N", 0.1667, 0.3333, 0.5406], ["N", 0.3333, 0.6667, 0.5406], ["N", 0.3333, 0.1667, 0.5406], ["N", 0.5, 0.5, 0.5406], ["N", 0.6667, 0.8333, 0.5406], ["N", 0.5, 0.0, 0.5406], ["N", 0.6667, 0.3333, 0.5406], ["N", 0.8333, 0.6667, 0.5406], ["N", 0.8333, 0.1667, 0.5406], ["Ga", 0.0, 0.5, 0.4979], ["Ga", 0.1667, 0.8333, 0.4979], ["Ga", 0.0, 0.0, 0.4979], ["Ga", 0.1667, 0.3333, 0.4979], ["Ga", 0.3333, 0.6667, 0.4979], ["Ga", 0.3333, 0.1667, 0.4979], ["Ga", 0.5, 0.5, 0.4979], ["Ga", 0.6667, 0.8333, 0.4979], ["Ga", 0.5, 0.0, 0.4979], ["Ga", 0.6667, 0.3333, 0.4979], ["Ga", 0.8333, 0.6667, 0.4979], ["Ga", 0.8333, 0.1667, 0.4979], ["N", 0.1667, 0.6667, 0.484], ["N", 0.3333, 1.0, 0.484], ["N", 0.1667, 0.1667, 0.484], ["N", 0.3333, 0.5, 0.484], ["N", 0.5, 0.8333, 0.484], ["N", 0.5, 0.3333, 0.484], ["N", 0.6667, 0.6667, 0.484], ["N", 0.8333, 1.0, 0.484], ["N", 0.6667, 0.1667, 0.484], ["N", 0.8333, 0.5, 0.484], ["N", 0.0, 0.8333, 0.484], ["N", 1.0, 0.3333, 0.484], ["Ga", 0.1667, 0.6667, 0.4414], ["Ga", 0.3333, 1.0, 0.4414], ["Ga", 0.1667, 0.1667, 0.4414], ["Ga", 0.3333, 0.5, 0.4414], ["Ga", 0.5, 0.8333, 0.4414], ["Ga", 0.5, 0.3333, 0.4414], ["Ga", 0.6667, 0.6667, 0.4414], ["Ga", 0.8333, 1.0, 0.4414], ["Ga", 0.6667, 0.1667, 0.4414], ["Ga", 0.8333, 0.5, 0.4414], ["Ga", 0.0, 0.8333, 0.4414], ["Ga", 1.0, 0.3333, 0.4414], ["N", 0.0, 0.5, 0.4274], ["N", 0.1667, 0.8333, 0.4274], ["N", 0.0, 0.0, 0.4274], ["N", 0.1667, 0.3333, 0.4274], ["N", 0.3333, 0.6667, 0.4274], ["N", 0.3333, 0.1667, 0.4274], ["N", 0.5, 0.5, 0.4274], ["N", 0.6667, 0.8333, 0.4274], ["N", 0.5, 0.0, 0.4274], ["N", 0.6667, 0.3333, 0.4274], ["N", 0.8333, 0.6667, 0.4274], ["N", 0.8333, 0.1667, 0.4274], ["Ga", 0.0, 0.5, 0.3848], ["Ga", 0.1667, 0.8333, 0.3848], ["Ga", 0.0, 0.0, 0.3848], ["Ga", 0.1667, 0.3333, 0.3848], ["Ga", 0.3333, 0.6667, 0.3848], ["Ga", 0.3333, 0.1667, 0.3848], ["Ga", 0.5, 0.5, 0.3848], ["Ga", 0.6667, 0.8333, 0.3848], ["Ga", 0.5, 0.0, 0.3848], ["Ga", 0.6667, 0.3333, 0.3848], ["Ga", 0.8333, 0.6667, 0.3848], ["Ga", 0.8333, 0.1667, 0.3848], ["N", 0.1667, 0.6667, 0.3709], ["N", 0.3333, 1.0, 0.3709], ["N", 0.1667, 0.1667, 0.3709], ["N", 0.3333, 0.5, 0.3709], ["N", 0.5, 0.8333, 0.3709], ["N", 0.5, 0.3333, 0.3709], ["N", 0.6667, 0.6667, 0.3709], ["N", 0.8333, 1.0, 0.3709], ["N", 0.6667, 0.1667, 0.3709], ["N", 0.8333, 0.5, 0.3709], ["N", 0.0, 0.8333, 0.3709], ["N", 1.0, 0.3333, 0.3709], ["H", 0.3333, 1.0, 0.3487], ["H", 0.1667, 0.1667, 0.3487], ["H", 0.3333, 0.5, 0.3487], ["H", 0.5, 0.8333, 0.3487], ["H", 0.6667, 0.6667, 0.3487], ["H", 0.6667, 0.1667, 0.3487], ["H", 0.8333, 0.5, 0.3487], ["H", 0.0, 0.8333, 0.3487], ["H", 1.0, 0.3333, 0.3487], ["Ga", 0.003, 0.505, 0.0003], ["Ga", 0.1706, 0.8339, 0.9991], ["Ga", 0.0069, 0.9975, 0.0011], ["Ga", 0.1646, 0.3295, 0.0024], ["Ga", 0.3314, 0.6675, 0.9987], ["Ga", 0.3396, 0.168, 0.9998], ["Ga", 0.5003, 0.5035, 0.0005], ["Ga", 0.6712, 0.8393, 0.0003], ["Ga", 0.5043, 0.0017, 0.9979], ["Ga", 0.6679, 0.3304, 0.9999], ["Ga", 0.8319, 0.6639, 0.0023], ["Ga", 0.8348, 0.1662, 0.0009], ["N", 0.1695, 0.6689, 0.0142], ["N", 0.3372, 0.9995, 0.0138], ["N", 0.1723, 0.1669, 0.0149], ["N", 0.3318, 0.5009, 0.0137], ["N", 0.4997, 0.8321, 0.0127], ["N", 0.5039, 0.338, 0.0133], ["N", 0.6664, 0.6697, 0.0145], ["N", 0.8399, 0.0003, 0.0147], ["N", 0.6688, 0.1662, 0.0145], ["N", 0.8335, 0.4975, 0.0145], ["N", 0.002, 0.8293, 0.014], ["N", 0.0004, 0.3366, 0.014], ["Ga", 0.1673, 0.6674, 0.0564], ["Ga", 0.3342, 0.9997, 0.056], ["Ga", 0.1678, 0.1665, 0.0569], ["Ga", 0.3333, 0.5008, 0.0564], ["Ga", 0.4995, 0.8335, 0.0557], ["Ga", 0.5005, 0.3338, 0.0561], ["Ga", 0.6664, 0.6674, 0.0567], ["Ga", 0.8342, 0.9998, 0.0567], ["Ga", 0.6665, 0.1663, 0.0565], ["Ga", 0.8331, 0.4989, 0.0567], ["Ga", 0.0009, 0.833, 0.0566], ["Ga", 0.9995, 0.3339, 0.0566], ["N", 0.0, 0.5, 0.0705], ["N", 0.1667, 0.8333, 0.0705], ["N", 0.0, 0.0, 0.0705], ["N", 0.1667, 0.3333, 0.0705], ["N", 0.3333, 0.6667, 0.0705], ["N", 0.3333, 0.1667, 0.0705], ["N", 0.5, 0.5, 0.0705], ["N", 0.6667, 0.8333, 0.0705], ["N", 0.5, 0.0, 0.0705], ["N", 0.6667, 0.3333, 0.0705], ["N", 0.8333, 0.6667, 0.0705], ["N", 0.8333, 0.1667, 0.0705], ["Ga", 0.0, 0.5, 0.1131], ["Ga", 0.1667, 0.8333, 0.1131], ["Ga", 0.0, 0.0, 0.1131], ["Ga", 0.1667, 0.3333, 0.1131], ["Ga", 0.3333, 0.6667, 0.1131], ["Ga", 0.3333, 0.1667, 0.1131], ["Ga", 0.5, 0.5, 0.1131], ["Ga", 0.6667, 0.8333, 0.1131], ["Ga", 0.5, 0.0, 0.1131], ["Ga", 0.6667, 0.3333, 0.1131], ["Ga", 0.8333, 0.6667, 0.1131], ["Ga", 0.8333, 0.1667, 0.1131], ["N", 0.1667, 0.6667, 0.1271], ["N", 0.3333, 1.0, 0.1271], ["N", 0.1667, 0.1667, 0.1271], ["N", 0.3333, 0.5, 0.1271], ["N", 0.5, 0.8333, 0.1271], ["N", 0.5, 0.3333, 0.1271], ["N", 0.6667, 0.6667, 0.1271], ["N", 0.8333, 1.0, 0.1271], ["N", 0.6667, 0.1667, 0.1271], ["N", 0.8333, 0.5, 0.1271], ["N", 0.0, 0.8333, 0.1271], ["N", 1.0, 0.3333, 0.1271], ["Ga", 0.1667, 0.6667, 0.1697], ["Ga", 0.3333, 1.0, 0.1697], ["Ga", 0.1667, 0.1667, 0.1697], ["Ga", 0.3333, 0.5, 0.1697], ["Ga", 0.5, 0.8333, 0.1697], ["Ga", 0.5, 0.3333, 0.1697], ["Ga", 0.6667, 0.6667, 0.1697], ["Ga", 0.8333, 1.0, 0.1697], ["Ga", 0.6667, 0.1667, 0.1697], ["Ga", 0.8333, 0.5, 0.1697], ["Ga", 0.0, 0.8333, 0.1697], ["Ga", 1.0, 0.3333, 0.1697], ["N", 0.0, 0.5, 0.1836], ["N", 0.1667, 0.8333, 0.1836], ["N", 0.0, 0.0, 0.1836], ["N", 0.1667, 0.3333, 0.1836], ["N", 0.3333, 0.6667, 0.1836], ["N", 0.3333, 0.1667, 0.1836], ["N", 0.5, 0.5, 0.1836], ["N", 0.6667, 0.8333, 0.1836], ["N", 0.5, 0.0, 0.1836], ["N", 0.6667, 0.3333, 0.1836], ["N", 0.8333, 0.6667, 0.1836], ["N", 0.8333, 0.1667, 0.1836], ["Ga", 0.0, 0.5, 0.2263], ["Ga", 0.1667, 0.8333, 0.2263], ["Ga", 0.0, 0.0, 0.2263], ["Ga", 0.1667, 0.3333, 0.2263], ["Ga", 0.3333, 0.6667, 0.2263], ["Ga", 0.3333, 0.1667, 0.2263], ["Ga", 0.5, 0.5, 0.2263], ["Ga", 0.6667, 0.8333, 0.2263], ["Ga", 0.5, 0.0, 0.2263], ["Ga", 0.6667, 0.3333, 0.2263], ["Ga", 0.8333, 0.6667, 0.2263], ["Ga", 0.8333, 0.1667, 0.2263], ["N", 0.1667, 0.6667, 0.2402], ["N", 0.3333, 1.0, 0.2402], ["N", 0.1667, 0.1667, 0.2402], ["N", 0.3333, 0.5, 0.2402], ["N", 0.5, 0.8333, 0.2402], ["N", 0.5, 0.3333, 0.2402], ["N", 0.6667, 0.6667, 0.2402], ["N", 0.8333, 1.0, 0.2402], ["N", 0.6667, 0.1667, 0.2402], ["N", 0.8333, 0.5, 0.2402], ["N", 0.0, 0.8333, 0.2402], ["N", 1.0, 0.3333, 0.2402], ["H", 0.3333, 1.0, 0.2624], ["H", 0.1667, 0.1667, 0.2624], ["H", 0.3333, 0.5, 0.2624], ["H", 0.5, 0.8333, 0.2624], ["H", 0.6667, 0.6667, 0.2624], ["H", 0.6667, 0.1667, 0.2624], ["H", 0.8333, 0.5, 0.2624], ["H", 0.0, 0.8333, 0.2624], ["H", 1.0, 0.3333, 0.2624], ["O", 0.9367, 0.4412, 0.7505], ["Al", 0.0045, 0.5991, 0.8861], ["Ga", 0.6719, 0.7306, 0.6836], ["O", 0.9807, 0.6006, 0.6985], ["O", 0.6821, 0.3276, 0.9595], ["O", 0.6088, 0.2805, 0.8042], ["O", 0.9568, 0.2551, 0.7041], ["O", 0.9984, 0.4817, 0.8561], ["O", 0.4622, 0.3266, 0.7074], ["O", 0.0537, 0.0132, 0.9617], ["O", 0.3132, 0.4343, 0.8063], ["O", 0.313, 0.2772, 0.8596], ["O", 0.1053, 0.5303, 0.9089], ["O", 0.5283, 0.5407, 0.8724], ["O", 0.6552, 0.13, 0.912], ["O", 0.5024, 0.9987, 0.8017], ["Ga", 0.5832, 0.6884, 0.8149], ["O", 0.292, 0.421, 0.909], ["O", 0.5207, 0.3267, 0.9123], ["Ga", 0.1511, 0.6494, 0.674], ["Ga", 0.6685, 0.6812, 0.9462], ["O", 0.1805, 0.1741, 0.7097], ["O", 0.9745, 0.9827, 0.8574], ["Al", 0.0279, 0.5998, 0.8252], ["O", 0.3561, 0.0337, 0.9135], ["Ga", 0.308, 0.486, 0.9455], ["Ga", 0.2314, 0.8601, 0.7199], ["O", 0.4466, 0.5401, 0.7496], ["O", 0.1452, 0.7613, 0.904], ["O", 0.3134, 0.8039, 0.6921], ["O", 0.1391, 0.7881, 0.6506], ["Al", 0.3956, 0.4395, 0.8433], ["O", 0.8627, 0.6581, 0.6493], ["Al", 0.3186, 0.3896, 0.7703], ["O", 0.9217, 0.9971, 0.7441], ["O", 0.7116, 0.6717, 0.9089], ["Ga", 0.0334, 0.19, 0.7316], ["Al", 0.0143, 0.3395, 0.6696], ["O", 0.9452, 0.8543, 0.8092], ["O", 0.9001, 0.0718, 0.9143], ["Ga", 0.6778, 0.1479, 0.672], ["O", 0.1201, 0.28, 0.6501], ["O", 0.8452, 0.5267, 0.9071], ["O", 0.6674, 0.4679, 0.7569], ["Ga", 0.8401, 0.6978, 0.7847], ["O", 0.5982, 0.0039, 0.6999], ["Ga", 0.5906, 0.5088, 0.7269], ["O", 0.75, 0.3157, 0.6939], ["Ga", 0.0547, 0.8753, 0.8433], ["O", 0.5601, 0.5116, 0.8186], ["Ga", 0.5358, 0.0189, 0.7367], ["O", 0.6888, 0.7996, 0.8453], ["Ga", 0.8184, 0.4975, 0.6733], ["O", 0.638, 0.8306, 0.6531], ["O", 0.1813, 0.8345, 0.9586], ["O", 0.5259, 0.0083, 0.65], ["O", 0.366, 0.1565, 0.9607], ["Ga", 0.1734, 0.4499, 0.8838], ["O", 0.4413, 0.7258, 0.8094], ["Al", 0.4834, 0.8504, 0.6741], ["O", 0.1615, 0.3212, 0.9618], ["O", 0.2341, 0.9746, 0.8516], ["Ga", 0.017, 0.148, 0.9456], ["O", 0.8554, 0.1447, 0.9622], ["Ga", 0.259, 0.5703, 0.8165], ["Al", 0.1559, 0.6715, 0.9382], ["O", 0.0633, 0.9989, 0.6481], ["O", 0.7865, 0.0134, 0.8024], ["O", 0.6856, 0.8463, 0.9596], ["Ga", 0.8502, 0.937, 0.8274], ["Ga", 0.3463, 0.2822, 0.898], ["O", 0.6918, 0.719, 0.7262], ["Ga", 0.8257, 0.4949, 0.9456], ["O", 0.1347, 0.3187, 0.761], ["O", 0.2164, 0.7275, 0.8241], ["O", 0.6059, 0.9017, 0.752], ["O", 0.4426, 0.4875, 0.6518], ["Al", 0.3577, 0.5679, 0.6713], ["O", 0.0933, 0.8926, 0.7054], ["Al", 0.0008, 0.6135, 0.7382], ["Ga", 0.5286, 0.1678, 0.9349], ["Ga", 0.1727, 0.1614, 0.6687], ["O", 0.633, 0.2017, 0.7483], ["O", 0.6187, 0.8758, 0.901], ["O", 0.6638, 0.544, 0.6875], ["Ga", 0.9135, 0.8458, 0.7245], ["O", 0.3499, 0.6941, 0.6479], ["Ga", 0.703, 0.0156, 0.9371], ["Al", 0.983, 0.3507, 0.7785], ["O", 0.3706, 0.0386, 0.7303], ["Al", 0.3953, 0.8577, 0.8239], ["O", 0.9884, 0.4784, 0.651], ["O", 0.4886, 0.5402, 0.9604], ["Al", 0.5657, 0.2967, 0.7686], ["O", 0.183, 0.4954, 0.6828], ["O", 0.2865, 0.637, 0.9576], ["O", 0.8405, 0.199, 0.6512], ["Ga", 0.2139, 0.0111, 0.9407], ["O", 0.8611, 0.2788, 0.8092], ["O", 0.0857, 0.4998, 0.8002], ["Ga", 0.031, 0.1135, 0.8856], ["O", 0.8644, 0.568, 0.8056], ["O", 0.434, 0.9049, 0.8622], ["O", 0.4864, 0.6955, 0.6942], ["Al", 0.3346, 0.1817, 0.7268], ["Al", 0.573, 0.7232, 0.7509], ["O", 0.9896, 0.6948, 0.8547], ["O", 0.1732, 0.7249, 0.7464], ["Ga", 0.6232, 0.7291, 0.8827], ["Ga", 0.6047, 0.0144, 0.8804], ["O", 0.3805, 0.2639, 0.7618], ["Ga", 0.5089, 0.3713, 0.6687], ["O", 0.7045, 0.4087, 0.8602], ["O", 0.7219, 0.1332, 0.8519], ["O", 0.8626, 0.8483, 0.6862], ["Ga", 0.6668, 0.145, 0.8129], ["O", 0.2978, 0.5343, 0.854], ["O", 0.92, 0.7146, 0.749], ["O", 0.3461, 0.205, 0.6526], ["O", 0.5468, 0.0224, 0.9592], ["O", 0.0012, 0.5489, 0.9608], ["Ga", 0.6881, 0.4489, 0.824], ["Ga", 0.0057, 0.8271, 0.6682], ["Ga", 0.2852, 0.9119, 0.8826], ["Ga", 0.8183, 0.2876, 0.7286], ["O", 0.7893, 0.6299, 0.963], ["O", 0.0359, 0.2713, 0.8695], ["O", 0.6915, 0.7415, 0.7812], ["O", 0.6538, 0.3605, 0.6489], ["Ga", 0.6582, 0.4829, 0.8905], ["Al", 0.787, 0.0048, 0.7653], ["O", 0.1716, 0.1317, 0.912], ["Ga", 0.8993, 0.2923, 0.8496], ["O", 0.8645, 0.1855, 0.756]]}, "definitions": "The barrier for holes is the channel's valence edge less the insulator's, and that for electrons is the insulator's conduction edge less the channel's. By our own rule, the glass's valence edge passes over one filled level for every 20 anions, which in oxides usually puts it 0.2 to 0.7 eV under the highest, and with nitrogen can put it further. Its conduction edge passes over up to as many empty levels that are spread over fewer than ten atoms.", "run_times": ["r²SCAN and HSE06 on the channel's crystal (4 atoms): 11 s on 16 vCPUs (Intel Xeon).", "melt, quench and vibrations of the glass with PET-MAD, 6 runs (125 atoms): 1,262 to 3,240 s each on 4 vCPUs (AMD EPYC, Intel Xeon).", "r²SCAN relaxation of the glass in the DFT code, 6 runs (125 atoms): 113 to 561 s each on 16 vCPUs (AMD EPYC, Intel Xeon).", "levels of the glass in the DFT code, once with HSE06 and twice with dielectric-dependent PBE0, 6 runs (125 atoms): 274 to 1,217 s each on 16 vCPUs (AMD EPYC, Intel Xeon).", "melt and quench of the insulator on the channel with PET-MAD, 10 runs (302 atoms): 738 to 2,242 s each on 16 vCPUs (AMD EPYC, Intel Xeon).", "r²SCAN relaxation of the stack in the DFT code, 10 runs (392 atoms): 345 to 750 s each on 16 vCPUs (AMD EPYC, Intel Xeon)."]}